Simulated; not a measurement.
{"formula": "Zr5Al3", "space_group": "I4/mcm", "property": "surface energy and work function", "of": {"face": "(1 0 0)", "termination": "Zr, with Al at 0.62 Å beneath it as cut"}, "method": {"name": "r²SCAN on a slab", "program": "dft", "known_error": "In our r²SCAN tests on four faces of Fe and Ni, work functions were 0.25 to 1.0 eV too low, and Fe's mean surface energy matched measurement; other magnets' are untested."}, "notes": ["Those differ slightly, which adds to the error of any difference between the runs, and can by itself fail a check.", "The slab was started in the crystal's magnetic order, and no other was tried at the face.", "The surface stress is rough: in our test on one face of a metal, it went from 0.8 to 1.9 N/m with the mesh and the thickness.", "The moments are sizes, for each element's outermost atoms, however deep those lie. Each is within a sphere whose radius is about 0.4 of its atom's shortest bond, so a change in that bond at the face changes the value by that alone.", "The cut breaks 26.8 Zr–Al (2.94 to 3.13 Å) and 20.1 Zr–Zr (3.18 to 3.51 Å) bonds per nm², for the two new faces together.", "The slab is bare and stoichiometric. A learned potential (PET-OMat) chose its cut and starting positions, from which r²SCAN relaxed it. A reconstruction may have been missed, and no other thickness was tried.", "The remaining notes are on the crystal's structure and ground state.", "r²SCAN can give a metal moments that are too large, or that the real one lacks, and can choose the wrong order."], "caution": "Some of these results are doubtful; see the notes after them.", "values": {"surface_energy_J_per_m2": 1.93, "work_function_eV": 3.83, "tensile_surface_stress_averaged_over_directions_N_per_m": 0.9, "outer_atoms_move_out_from_slab_middle_A": {"Zr": -0.26}, "moment_within_spheres_of_topmost_atoms_μB": {"Zr": 0.1}, "their_moment_within_spheres_in_the_crystal_μB": {"Zr": 0.36}}, "measured": ["Measured on Zr5Al3 (phase not stated): work function 3 eV (1550 K, approximate)."], "structure": {"cell": {"a": 11.117, "c": 5.369}, "sites": [["Zr", "4b", 0, 0.5, 0.25], ["Zr", "16k", 0.0783, 0.2193, 0], ["Al", "4a", 0, 0, 0.25], ["Al", "8h", 0.1636, 0.6636, 0]], "relaxed_in": "r²SCAN", "starting_structure": "a calculated one from the Materials Project", "slab": {"atoms": 32, "thickness_A": 11.1, "surface_cell": {"a": 5.37, "b": 11.12, "gamma": 90.0}}}, "ground_state": {"method": "r²SCAN", "program": "dft", "energy_above_hull_meV_per_atom": 23, "magnetic_order": "ferromagnetic", "kind_of_order_is_decided_in_this_method": false}, "notes_on_the_results": {"notes": ["The final run leaves forces of up to 0.21 eV/Å, so the slab isn't fully relaxed.", "The remaining notes are on the crystal's structure and ground state.", "Learned potentials relaxed some other structures of this formula and put them higher, and DFT didn't calculate them, so one may still be lower.", "The magnetic order is undecided, since the lowest states are too close to rank with confidence."]}, "run_times": {"this_property": ["The learned potential PET-OMat, first guess at the structure, which DFT may not use (16 atoms): 10 s on 4 vCPUs (AMD EPYC).", "The learned potential PET-OMat, screening and relaxations of candidate slabs, 3 runs (at most 96 atoms): from 56 s (1 face) to 3.9 min (12 faces) on 16 vCPUs (AMD EPYC), summing to 6.3 min.", "r²SCAN relaxation in a fixed cell, 3 runs (spin-polarised, cell with vacuum): from 2.2 min (32 atoms, 28 k-points, 6 steps) to 5.0 min (48 atoms, 25 k-points, 7 steps) on 16 vCPUs (AMD EPYC), summing to 9.4 min.", "r²SCAN single point, 5 runs (spin-polarised): from 69 s (16 atoms, 686 k-points) to 6.1 min (48 atoms, 49 k-points, cell with vacuum) on 16 vCPUs (AMD EPYC), summing to 14 min.", "r²SCAN single point (32 atoms, 55 k-points, spin-polarised, cell with vacuum): 6.0 min on 16 vCPUs (AMD EPYC).", "Together these used 9.5 vCPU-hours.", "These runs were for 3 cuts of its faces together."]}}